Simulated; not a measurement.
{"series": "Scattering at Cu(100), with roughness on the atoms' scale", "what_changes": "the roughness", "about": "These values are gathered from the members' own records, and the series may have further members that aren't given here. A pair of members is compared in the methods that have both. The methods disagree on it if two put it in opposite orders, each by more than any stated margin, and it's otherwise too close to tell if one is within that margin. Signs are counted likewise. A percentage is null where the mean size is within the margin. Agreement between methods doesn't show that they're right.", "quantities": [{"quantity": "drift_lost", "methods_and_checks": ["Plane-wave PAW DFT in the DFT code gave the probabilities with which the face reflects each Bloch state at the Fermi level of a half-infinite crystal into each other one. Boltzmann's equation then gave what that costs a current along the face, with the crystal's own band velocities and one mean free path for all states. Nothing is fitted. Structures were relaxed in r²SCAN (with rVV10 under a sheet), in cells about 1 nm wide, but for steps and ordered layers. A learned potential first relaxed any defects and roughness, and annealed or melted any cover that was laid at random, which may have ordered. All methods share those structures. Faces and their endings were chosen by their geometry, and not by their energies. drift_lost is 0 for a face that keeps every electron's velocity along it, and 1 for a diffuse one, and it passes 1 where electrons are turned back. One minus it is the specularity that gives a thick film the same resistivity under Fuchs' boundary condition on this crystal's own Fermi surface. That isn't the one that the free-electron formula would fit, nor the share that keeps its wavevector. The added resistivity times the thickness is for one such face on a film that is much thicker than the mean free path, and doesn't depend on that path. Both are means over the current's directions in the face, unless one is named. A point defect's cross-section is the rise in drift_lost over the flat bare face's, times the area for each defect. The atoms are frozen. Left out are roughness on scales beyond the cell, any conduction by surface states or by a covering layer itself, collisions while an electron lingers at the face, and a thin film's own quantised bands. This method missed its lab check. The main method differed from 14 measured rises in resistivity of thin single-crystal films, of 6 elemental metals, by a factor of 1.8 on average (all too low), with a guessed roughness or cover and the other face diffuse. In the one magnet it was over fourfold too low. It differed from 12 measured effects of covering or roughening a face by a factor of 2.0 on average, and on differences between one metal's covers did hardly better than predicting none. Nearly all of those measurements are from one laboratory. No compound has a firm check. Earlier calculations of scattering at faces missed too. For adsorbates in eight small cells, a cutoff of 570 eV, a thicker slab and a denser self-consistent mesh each moved drift_lost by at most 1.5%, four times the summed k-points by at most 3% (but one bare face's by 7%), and a deeper and finer relaxation by at most 6%. Cells 1.5 times as wide moved it by at most 3% for four rough faces and by +13% for an oxidised one, and raised four lone adsorbates' cross-sections by 0 to 23%. A smearing of 0.2 eV can itself change a face's reflections. Quantum wave packets, in tight-binding models fitted to DFT, were run on wide unrelaxed films 4 to 10 nm thick, with a lifetime of 15 fs. Their rise over the bulk's resistivity was the following multiple of this model's for the same finite film: 1.07 to 1.4 for rough Cu(111) and Cu(100), 1.4 to 1.6 for rough Rh(111), 1.6 to 2.4 for rough Mo(100), 0.8 to 0.9 for flat Cu(111), 1.2 to 1.3 for flat Rh(111), and 1.6 to 1.9 for flat Mo(100). On flat Cu(100) they gave a rise of 2 to 4%, where this model gives under 0.5%."], "members": [{"member": "flat and bare", "r²SCAN": 0.006, "PBEsol": 0.006, "LAK": 0.007}, {"member": "a quarter of a further layer, on random sites", "note": "A whole layer of the conductor is 1.79 Å thick.", "r²SCAN": 0.389, "PBEsol": 0.387, "LAK": 0.393}, {"member": "half of a further layer, on random sites", "note": "A whole layer of the conductor is 1.79 Å thick.", "r²SCAN": 0.51, "PBEsol": 0.503, "LAK": 0.514}, {"member": "three quarters of a further layer, on random sites", "note": "A whole layer of the conductor is 1.79 Å thick.", "r²SCAN": 0.445, "PBEsol": 0.433, "LAK": 0.454}, {"member": "about half of a further layer, on the sites nearest to one point", "note": "It has one in each 102 Å². A whole layer of the conductor is 1.79 Å thick.", "r²SCAN": 0.488, "PBEsol": 0.483, "LAK": 0.491}, {"member": "about one further layer's atoms, heaped two layers high about one point", "note": "It has one in each 102 Å². A whole layer of the conductor is 1.79 Å thick.", "r²SCAN": 0.756, "PBEsol": 0.749, "LAK": 0.758}, {"member": "half of a further layer, as a strip between two straight steps", "note": "A whole layer of the conductor is 1.79 Å thick. Its steps are about 12.6 Å apart.", "r²SCAN": 0.264, "PBEsol": 0.268, "LAK": 0.269}], "agreement": {"margin": 0.02, "all methods": {"on_each_member's_sign": {"agree": 6, "disagree": 0, "too_close_to_tell": 1}, "on_each_pair's_order": {"agree": 20, "disagree": 0, "too_close_to_tell": 1}}, "PBEsol against r²SCAN": {"on_each_member's_sign": {"agree": 6, "disagree": 0, "too_close_to_tell": 1}, "on_each_pair's_order": {"agree": 20, "disagree": 0, "too_close_to_tell": 1}, "mean_difference": -0.00414, "mean_absolute_difference_as_percent_of_the_mean_size": 1.3, "mean_absolute_difference_in_changes_between_members_as_percent_of_their_mean_size": 2.4}, "LAK against r²SCAN": {"on_each_member's_sign": {"agree": 6, "disagree": 0, "too_close_to_tell": 1}, "on_each_pair's_order": {"agree": 21, "disagree": 0}, "mean_difference": 0.004, "mean_absolute_difference_as_percent_of_the_mean_size": 1.0, "mean_absolute_difference_in_changes_between_members_as_percent_of_their_mean_size": 1.1}}}]}